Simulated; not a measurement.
{"formula": "Fe11Si5", "space_group": "Pm-3m", "property": "surface energy and work function", "of": {"face": "(1 0 0)", "terminations": ["4 Fe, with FeSi3 at 1.37 Å beneath it as cut", "Fe2Si2, with 4 Fe at 1.40 Å beneath it as cut"]}, "method": {"name": "r²SCAN on a slab", "program": "dft", "known_error": "In our r²SCAN tests on four faces of Fe and Ni, work functions were 0.25 to 1.0 eV too low, and Fe's mean surface energy matched measurement; other magnets' are untested."}, "notes": ["Those differ slightly, which adds to the error of any difference between the runs, and can by itself fail a check.", "The slab was started in the crystal's magnetic order, and no other was tried at the face.", "The surface stress is rough: in our test on one face of a metal, it went from 0.8 to 1.9 N/m with the mesh and the thickness.", "The moments are sizes, for each element's outermost atoms, however deep those lie. Each is within a sphere whose radius is about 0.4 of its atom's shortest bond, so a change in that bond at the face changes the value by that alone.", "The cut breaks 39.2 Fe–Fe (2.41 to 2.80 Å) and 35.9 Fe–Si (2.39 to 2.77 Å) bonds per nm², for the two new faces together.", "The slab's two sides differ, so its energy and stress are their means, and any pair of numbers is in the order of the terminations.", "The slab is bare and stoichiometric. A learned potential (PET-OMat) chose its cut and starting positions, from which r²SCAN relaxed it, with its middle held. A reconstruction may have been missed, and no other thickness was tried.", "The remaining notes are on the crystal's structure and ground state.", "r²SCAN puts the magnetic metals Cr, Fe and Co too low in energy beside many of their compounds, so one that has been made can seem unstable, most of all where that element is among its competing phases.", "r²SCAN can give a metal moments that are too large, or that the real one lacks, and can choose the wrong order."], "caution": "The crystal's structure or ground state is in some doubt; see the notes after the results.", "values": {"mean_surface_energy_J_per_m2": 2.2, "work_function_eV": [4.35, 4.05], "mean_tensile_surface_stress_averaged_over_directions_N_per_m": 3.0, "outer_atoms_move_out_from_slab_middle_A": [{"Fe": 0.15}, {"Fe": 0.06, "Si": {"least": -0.08, "greatest": 0.07}}], "moment_within_spheres_of_topmost_atoms_μB": [{"Fe": 2.9}, {"Fe": 2.98}], "their_moment_within_spheres_in_the_crystal_μB": [{"Fe": 1.11}, {"Fe": 2.81}]}, "structure": {"cell": {"a": 5.536}, "sites": [["Fe", "3c", 0, 0.5, 0.5], ["Fe", "8g", 0.2471, 0.2471, 0.2471], ["Si", "1a", 0, 0, 0], ["Si", "1b", 0.5, 0.5, 0.5], ["Si", "3d", 0.5, 0, 0]], "relaxed_in": "r²SCAN", "starting_structure": "a calculated one from the Materials Project", "slab": {"atoms": 32, "thickness_A": 11.1, "surface_cell": {"a": 5.54, "b": 5.54, "gamma": 90.0}}}, "ground_state": {"method": "r²SCAN", "program": "dft", "energy_above_hull_meV_per_atom": 64, "magnetic_order": "ferromagnetic", "kind_of_order_is_decided_in_this_method": false}, "notes_on_the_results": {"notes": ["The remaining notes are on the crystal's structure and ground state.", "The magnetic order is undecided, since the lowest states are too close to rank with confidence."]}, "run_times": {"this_property": ["The learned potential PET-OMat, first guess at the structure, which DFT may not use (16 atoms): 9 s on 4 vCPUs (AMD EPYC).", "The learned potential PET-OMat, screening and relaxations of candidate slabs, 4 runs: from 31 s (at most 96 atoms, 1 face) to 74 s (at most 96 atoms, 7 faces) on 16 vCPUs (AMD EPYC), summing to 3.2 min.", "r²SCAN relaxation in a fixed cell, 2 runs (spin-polarised, cell with vacuum): 66 s (32 atoms, 49 k-points, 6 steps) and 3.9 min (48 atoms, 35 k-points, 8 steps) on 16 vCPUs (AMD EPYC).", "r²SCAN single point, 4 runs (spin-polarised): from 30 s (16 atoms, 1,029 k-points) to 3.8 min (48 atoms, 70 k-points, cell with vacuum) on 16 vCPUs (AMD EPYC), summing to 6.1 min.", "r²SCAN single point, 2 runs (spin-polarised, cell with vacuum): 5.4 min (32 atoms, 100 k-points) and 12 min (64 atoms, 49 k-points) on 16 vCPUs (AMD EPYC).", "r²SCAN relaxation in a fixed cell, with its SCF unconverged, 2 runs (64 atoms, 25 k-points, spin-polarised, cell with vacuum): 39 min (3 steps) and 54 min on 16 vCPUs (AMD EPYC).", "r²SCAN relaxation in a fixed cell (64 atoms, 25 k-points, spin-polarised, cell with vacuum, 10 steps): 1.7 h on 32 vCPUs (AMD EPYC).", "r²SCAN relaxation in a fixed cell, unfinished (64 atoms, 25 k-points, spin-polarised, cell with vacuum): 5.0 h on 32 vCPUs (AMD EPYC).", "Together these used 247 vCPU-hours.", "These runs were for 4 cuts of its faces together."]}}